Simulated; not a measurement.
{"formula": "PHF4", "space_group": "P2_1/c", "property": "band gap", "method": {"name": "HSE06, without phonons or spin–orbit coupling, but for the values that name the coupling", "program": "dft", "known_error": "In our tests on crystals of molecules or rare-gas atoms, HSE06's gap was 2 to 4.6 eV narrower than our G₀W₀'s and 3.8 narrower than one measured band gap, though 0.3 above one edge of absorption."}, "notes": ["HSE06's band edges were sought on its k-mesh, at points where the ground state's bands lie at or near their edges, and where its own levels pointed to a narrower gap. So a place that symmetry doesn't fix is usually taken from those bands, and is only rough.", "Coordinates of k are in the reciprocal axes of the conventional cell."], "values": {"band_gap_eV": 9.56, "gap_type": "indirect", "valence_top_at": "zone-boundary point k = (0.5, 0, 0)", "conduction_bottom_at": "near k = (0.35, 0, −0.08)", "least_direct_gap_eV": 9.59, "least_direct_gap_at": "zone-boundary point k = (0.5, 0, 0)", "band_gap_with_spin_orbit_eV": 9.56}, "structure": {"cell": {"a": 4.447, "b": 7.814, "c": 9.224, "beta": 118.21}, "sites": [["P", "4e", 0.1872, 0.2138, 0.1779], ["H", "4e", 0.3373, 0.1082, 0.1104], ["F", "4e", 0.0557, 0.6399, 0.921], ["F", "4e", 0.1312, 0.5824, 0.383], ["F", "4e", 0.2457, 0.1972, 0.3565], ["F", "4e", 0.5113, 0.1584, 0.7405]], "relaxed_in": "r²SCAN+rVV10", "starting_structure": "a calculated one from the Materials Project"}, "ground_state": {"method": "r²SCAN+rVV10", "program": "dft", "energy_above_hull_meV_per_atom": 24, "band_gap_eV": 8.22, "magnetic_order": "none"}, "notes_on_the_results": {"notes": ["At their nearest, the two edges' k-points lie 0.28 Å⁻¹ apart.", "Spin–orbit coupling doesn't change the gap in r²SCAN on this structure, and so is taken not to change HSE06's."]}, "run_times": {"this_property": ["HSE06 single point with band energies (24 atoms, 20 k-points, bands at 7 k-points): 12 s on 16 vCPUs (AMD EPYC).", "r²SCAN single point (24 atoms, 45 k-points): 11 s on 4 vCPUs (AMD EPYC).", "r²SCAN single point (24 atoms, 144 k-points): 8 s on 16 vCPUs (AMD EPYC).", "r²SCAN single point with band energies, 2 runs (24 atoms, 45 k-points): 7 s (bands at 17 k-points) and 9 s (bands at 90 k-points) on 16 vCPUs (AMD EPYC).", "r²SCAN+SOC single point with band energies (24 atoms, 45 k-points, with a search for the band edges over many further k-points): 11 s on 16 vCPUs (AMD EPYC).", "Together these used 13 vCPU-minutes.", "Of these, the runs added for a study of the band edges with spin–orbit coupling (methods run: r²SCAN, r²SCAN+SOC) used 10 vCPU-minutes.", "A calculation may also rest on runs that weren't added for it."]}}